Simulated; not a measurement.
{"material": "amorphous SiO₂/largely crystalline HfO₂ with an oxide layer of 50% Ga and 50% Li", "family": "dipole layers between amorphous silica and largely crystalline hafnia", "design": {"dopant": "Li", "codopant": "Ga", "share": 50}, "added_cations_1e14_per_cm2": {"Ga": 3.63, "Li": 3.63}, "method": "Learned potentials made this structure. NEP89 quenched the two films, and PET-MAD relaxed them, and then, with every mass set to 25 u, melted the middle of the stack at 5000 K, held it at 3200 K for 4.5 ps, cooled it to 1400 K in 9 ps and then to 100 K, and relaxed it. r²SCAN at 500 eV (PAW, Γ point, dipole correction) then relaxed it for up to 12 steps, towards 0.12 eV/Å. Atoms tagged 0 stayed where the potentials put them, and those tagged 2 moved as one body. The undoped stacks' and crystalline oxides' values were calculated beforehand in the DFT code, with the same PAW files. A threshold shift is the vacuum step of a blank, which is the same stack with a layer of HfO₂, less this stack's.", "check_against_measurements": "This method missed its check: for six elements, differences between mean shifts were 0.32 V off, where 0.25 was allowed and predicting no change gives 0.44. That supports a large change's direction, and not its size. The other quantities are unchecked. No measured shift was compared for Ga. No measured shift was compared for Li.", "limits": "There is no silicon channel, gate metal or fixed charge, and the layer was put at the interface by hand. The potentials have no explicit long-range electrostatics. PET-MAD's energies favour large dipoles more than r²SCAN's do, so it probably exaggerates differences between layers. The slab's free faces can set its gap. The melt's height is fixed by an assumed volume for each oxide, which the added thickness mostly repeats.", "note": "This is one small glass. Its step scatters from glass to glass by 0.6 to 1.2 V, depending on the layer, so only the mean of many is a prediction. A state's shares are as the DFT code divides it among the atoms, and another division would give other shares.", "zero_of_the_shifts": "The blank only adds HfO₂ to HfO₂, which should shift nothing, yet its vacuum step lies 0.26 ± 0.05 V from that of the stack with no layer, for an unknown cause. So the zero of these shifts is unsure by about that much, and those from the blank were mostly more negative than the measured ones.", "threshold_shift_of_all_cells_V": {"mean": -0.603, "standard_error": 0.082, "cells": 127, "mean_from_the_stack_with_no_layer": -0.336}, "r2SCAN": {"vacuum_step_hafnia_less_silica_eV": 0.157, "slab_gap_eV": 3.708, "highest_filled_state_shares": {"O": 0.95, "Si": 0.0, "Hf": 0.05, "Li": 0.0, "Ga": 0.0}, "lowest_empty_state_shares": {"O": 0.59, "Si": 0.09, "Hf": 0.12, "Li": 0.04, "Ga": 0.15}, "threshold_shift_V": -1.184, "largest_force_left_eV_per_angstrom": 0.084, "dopants": {"Ga": {"effective_coordination_number": 4.07, "oxygen_bond_angstrom": 1.876, "share_of_its_oxygens_on_Si": 0.29, "share_of_its_oxygens_on_Hf": 0.86}, "Li": {"effective_coordination_number": 2.79, "oxygen_bond_angstrom": 1.919, "share_of_its_oxygens_on_Si": 0.55, "share_of_its_oxygens_on_Hf": 0.55}}, "Si_O_Si_bridges": 42, "oxygens_on_one_Si": 12, "O_O_bonds": 0}, "structure_from_the_learned_potentials": {"cell_angstrom": [10.5, 10.5, 28.0], "elements": "O Si O Si O O O O O O Si O Si O O O O Si O Si O O O Si O O Si O O O O Si Si Si O O Si O Si O O O O O O O Si Si Si O Si O Si Si O Si O O O O Si O Si Si O O O O O O Si O O Hf O O O O O O O Hf O O Hf O O Hf Hf Hf Hf O O O O O Hf O O O O O Hf O Hf Hf Hf O Hf O Hf Hf O O O Hf O Hf Hf O O O O Hf O O O O O O Hf O O Hf O O Hf O O Hf Hf O O O O O Li O O O Li O Ga O O Ga Li Ga Ga Li", "tags": "1000110001011011010110111001100111110001110011100010011110000100000001001121121222111222111222112121122121211221121121122122122221122211211222111111111111111111", "positions_angstrom": [[1.008, 3.091, 10.379], [8.499, 0.38, 6.435], [6.005, 5.307, 8.028], [9.253, 5.872, 6.97], [7.5, 4.299, 12.349], [7.142, 3.719, 9.713], [2.183, 1.842, 8.216], [8.112, 10.235, 7.878], [0.698, 2.908, 6.296], [6.423, 8.943, 9.448], [9.8, 2.844, 7.143], [0.742, 5.184, 12.128], [0.969, 1.777, 9.41], [5.594, 0.103, 7.409], [2.855, 3.835, 12.013], [0.906, 1.446, 15.074], [1.512, 9.627, 7.885], [6.438, 9.835, 10.881], [10.091, 1.973, 8.479], [7.786, 4.728, 10.79], [4.561, 4.315, 10.005], [7.318, 10.379, 5.423], [6.527, 0.74, 9.968], [3.874, 4.929, 11.388], [9.16, 3.044, 15.183], [7.854, 5.862, 6.138], [1.434, 7.113, 6.121], [9.281, 5.221, 10.512], [2.876, 8.418, 9.79], [1.994, 0.681, 5.856], [9.397, 4.352, 7.509], [10.202, 6.191, 11.46], [1.256, 10.432, 12.083], [1.234, 3.664, 11.874], [4.447, 7.775, 15.931], [5.135, 9.756, 11.811], [5.011, 2.874, 6.22], [5.503, 6.865, 5.92], [4.252, 7.87, 5.928], [5.067, 0.962, 13.912], [9.43, 7.071, 12.534], [0.979, 0.506, 10.483], [9.069, 6.907, 8.234], [4.816, 9.271, 5.212], [3.109, 6.364, 11.229], [1.884, 8.868, 12.038], [5.085, 9.921, 13.462], [2.5, 8.381, 8.276], [2.096, 2.129, 6.612], [8.59, 2.023, 6.413], [2.159, 7.663, 11.022], [5.71, 4.23, 5.639], [5.738, 3.947, 8.904], [6.527, 5.624, 12.548], [4.968, 5.197, 12.574], [0.177, 2.834, 14.614], [0.364, 2.882, 12.99], [1.685, 7.072, 7.741], [0.053, 6.23, 6.002], [9.991, 10.393, 6.129], [1.025, 9.971, 6.355], [6.291, 9.041, 14.057], [6.66, 10.376, 8.591], [6.28, 5.552, 6.427], [3.852, 8.416, 7.395], [5.303, 1.534, 5.338], [3.381, 3.003, 6.186], [5.571, 2.79, 7.765], [1.128, 8.597, 5.526], [2.305, 0.919, 12.79], [5.718, 0.02, 5.786], [2.946, 6.941, 5.435], [1.306, 5.204, 19.185], [8.194, 9.524, 17.127], [6.435, 9.192, 20.968], [3.287, 4.976, 16.797], [4.754, 7.744, 18.859], [6.432, 3.945, 20.969], [1.037, 4.114, 15.245], [8.185, 3.619, 22.78], [8.185, 8.87, 22.781], [4.683, 5.059, 21.263], [1.921, 2.697, 17.99], [1.384, 0.039, 19.004], [0.861, 9.131, 17.679], [9.933, 9.193, 20.965], [1.191, 1.177, 22.728], [8.183, 10.308, 21.255], [1.321, 4.374, 17.302], [2.992, 1.158, 18.49], [8.169, 3.886, 16.738], [9.937, 1.218, 20.774], [4.685, 1.177, 22.727], [2.931, 3.946, 20.97], [3.565, 3.145, 14.761], [9.994, 10.438, 16.786], [4.685, 10.307, 21.256], [4.709, 10.495, 19.084], [1.182, 3.617, 22.788], [1.24, 8.836, 15.509], [2.408, 6.433, 14.328], [6.434, 6.469, 20.778], [2.933, 7.723, 22.359], [8.156, 5.699, 19.103], [2.933, 2.47, 22.355], [3.208, 1.22, 14.615], [9.934, 2.472, 22.356], [6.86, 6.13, 10.959], [8.112, 8.4, 13.327], [1.179, 8.87, 22.782], [1.184, 5.057, 21.262], [10.09, 6.44, 18.71], [6.375, 0.033, 16.956], [2.936, 1.223, 20.768], [7.969, 10.317, 19.012], [2.803, 6.884, 18.693], [4.68, 3.617, 22.783], [6.34, 6.459, 18.612], [4.818, 9.128, 17.35], [9.937, 3.942, 20.969], [8.177, 1.18, 22.725], [7.753, 9.464, 11.699], [1.19, 6.429, 22.732], [1.182, 10.309, 21.254], [8.834, 9.117, 15.009], [2.938, 6.473, 20.775], [2.932, 9.197, 20.973], [9.933, 6.469, 20.778], [8.186, 6.429, 22.733], [9.794, 4.752, 17.385], [6.45, 1.187, 18.651], [6.432, 1.219, 20.769], [4.685, 8.866, 22.781], [6.435, 7.721, 22.36], [6.37, 4.923, 17.013], [3.427, 0.454, 16.601], [9.934, 7.725, 22.357], [4.656, 5.264, 19.084], [2.825, 8.655, 17.686], [6.432, 2.472, 22.353], [8.186, 5.059, 21.26], [4.684, 6.426, 22.737], [4.801, 2.441, 18.217], [1.087, 7.819, 19.296], [9.49, 8.075, 17.767], [6.774, 7.942, 17.267], [0.728, 6.844, 15.308], [0.656, 7.163, 10.513], [10.419, 10.205, 13.013], [7.742, 2.517, 17.931], [7.35, 7.206, 9.158], [3.619, 9.475, 14.025], [2.909, 4.793, 14.859], [6.978, 6.62, 13.702], [1.206, 6.53, 17.136], [0.01, 10.187, 14.911], [10.35, 7.875, 8.915], [4.725, 4.119, 17.604], [2.92, 8.081, 14.984], [6.049, 7.43, 15.187]]}, "structure_after_r2SCAN": {"cell_angstrom": [10.5, 10.5, 28.0], "elements": "O Si O Si O O O O O O Si O Si O O O O Si O Si O O O Si O O Si O O O O Si Si Si O O Si O Si O O O O O O O Si Si Si O Si O Si Si O Si O O O O Si O Si Si O O O O O O Si O O Hf O O O O O O O Hf O O Hf O O Hf Hf Hf Hf O O O O O Hf O O O O O Hf O Hf Hf Hf O Hf O Hf Hf O O O Hf O Hf Hf O O O O Hf O O O O O O Hf O O Hf O O Hf O O Hf Hf O O O O O Li O O O Li O Ga O O Ga Li Ga Ga Li", "tags": "1000110001011011010110111001100111110001110011100010011110000100000001001121121222111222111222112121122121211221121121122122122221122211211222111111111111111111", "positions_angstrom": [[1.14, 3.06, 10.349], [8.499, 0.38, 6.435], [6.005, 5.307, 8.028], [9.253, 5.872, 6.97], [7.648, 4.186, 12.231], [7.177, 3.657, 9.62], [2.183, 1.842, 8.216], [8.112, 10.235, 7.878], [0.698, 2.908, 6.296], [6.465, 8.922, 9.4], [9.8, 2.844, 7.143], [0.774, 5.07, 12.125], [0.985, 1.748, 9.402], [5.594, 0.103, 7.409], [2.952, 3.808, 12.076], [1.129, 1.244, 14.997], [1.512, 9.627, 7.885], [6.54, 9.787, 10.846], [10.091, 1.973, 8.479], [7.906, 4.624, 10.674], [4.59, 4.272, 10.016], [7.318, 10.379, 5.423], [6.547, 0.719, 9.97], [3.98, 4.885, 11.428], [9.37, 2.816, 15.118], [7.854, 5.862, 6.138], [1.434, 7.113, 6.121], [9.413, 5.061, 10.362], [2.948, 8.374, 9.767], [1.994, 0.681, 5.856], [9.397, 4.352, 7.509], [10.316, 6.048, 11.31], [1.336, 10.349, 12.031], [1.34, 3.578, 11.866], [4.766, 7.505, 15.711], [5.247, 9.572, 11.748], [5.011, 2.874, 6.22], [5.503, 6.865, 5.92], [4.252, 7.87, 5.928], [5.237, 0.785, 13.815], [9.517, 7.033, 12.247], [1.003, 0.463, 10.451], [9.069, 6.907, 8.234], [4.816, 9.271, 5.212], [3.253, 6.327, 11.243], [1.88, 8.755, 11.975], [5.251, 9.739, 13.393], [2.5, 8.381, 8.276], [2.096, 2.129, 6.612], [8.59, 2.023, 6.413], [2.256, 7.571, 10.983], [5.71, 4.23, 5.639], [5.738, 3.947, 8.904], [6.708, 5.528, 12.468], [5.141, 5.12, 12.547], [0.374, 2.618, 14.534], [0.501, 2.688, 12.905], [1.685, 7.072, 7.741], [0.053, 6.23, 6.002], [9.991, 10.393, 6.129], [1.025, 9.971, 6.355], [6.505, 8.906, 13.944], [6.66, 10.376, 8.591], [6.28, 5.552, 6.427], [3.852, 8.416, 7.395], [5.303, 1.534, 5.338], [3.381, 3.003, 6.186], [5.571, 2.79, 7.765], [1.128, 8.597, 5.526], [2.466, 0.753, 12.708], [5.718, 0.02, 5.786], [2.946, 6.941, 5.435], [1.615, 4.871, 19.02], [8.467, 9.202, 17.018], [6.729, 8.833, 20.802], [3.536, 4.77, 16.728], [5.015, 7.398, 18.69], [6.726, 3.586, 20.804], [1.273, 3.899, 15.093], [8.479, 3.26, 22.614], [8.479, 8.511, 22.615], [4.977, 4.7, 21.097], [2.236, 2.374, 17.807], [1.7, -0.318, 18.844], [1.141, 8.784, 17.538], [10.228, 8.834, 20.799], [1.485, 0.818, 22.562], [8.477, 9.949, 21.089], [1.59, 4.043, 17.163], [3.278, 0.843, 18.368], [8.418, 3.624, 16.717], [10.231, 0.859, 20.608], [4.979, 0.818, 22.561], [3.225, 3.587, 20.804], [3.811, 2.918, 14.767], [10.266, 10.145, 16.702], [4.979, 9.948, 21.09], [4.984, 10.148, 18.92], [1.476, 3.258, 22.622], [1.451, 8.564, 15.349], [2.654, 6.2, 14.222], [6.728, 6.11, 20.612], [3.227, 7.364, 22.194], [8.416, 5.298, 18.877], [3.227, 2.111, 22.189], [3.393, 1.005, 14.562], [10.228, 2.113, 22.19], [6.996, 6.035, 10.869], [8.307, 8.343, 13.189], [1.473, 8.511, 22.616], [1.478, 4.698, 21.096], [10.371, 6.108, 18.553], [6.649, -0.287, 16.812], [3.23, 0.864, 20.602], [8.238, 9.99, 18.873], [3.085, 6.521, 18.524], [4.974, 3.258, 22.618], [6.601, 6.12, 18.462], [5.098, 8.792, 17.198], [10.231, 3.583, 20.803], [8.471, 0.821, 22.559], [7.904, 9.46, 11.586], [1.484, 6.07, 22.566], [1.477, 9.95, 21.089], [9.061, 8.864, 14.911], [3.232, 6.114, 20.61], [3.226, 8.838, 20.807], [10.227, 6.11, 20.612], [8.48, 6.07, 22.567], [10.105, 4.387, 17.3], [6.717, 0.859, 18.504], [6.726, 0.86, 20.603], [4.979, 8.507, 22.615], [6.729, 7.362, 22.194], [6.598, 4.612, 16.844], [3.663, 0.134, 16.47], [10.228, 7.366, 22.191], [4.957, 4.907, 18.936], [3.095, 8.254, 17.432], [6.726, 2.112, 22.187], [8.48, 4.7, 21.094], [4.978, 6.067, 22.571], [5.079, 2.121, 18.061], [1.391, 7.477, 19.141], [9.747, 7.756, 17.658], [7.048, 7.613, 17.115], [0.969, 6.56, 15.161], [0.832, 6.963, 10.382], [10.507, 10.125, 12.973], [8.014, 2.21, 17.853], [7.384, 7.202, 9.176], [3.793, 9.271, 13.936], [3.155, 4.575, 14.765], [7.238, 6.513, 13.582], [1.402, 6.219, 16.976], [0.229, 9.96, 14.853], [10.402, 7.803, 8.919], [4.968, 3.793, 17.43], [3.166, 7.839, 14.909], [6.421, 7.219, 15.128]]}, "run_times": ["melt and quench of 2 cells with the learned potential PET-MAD, 64 runs (160 atoms): 3,092 to 6,317 s each on 4 vCPUs (AMD EPYC, Intel Xeon).", "r²SCAN relaxation, 128 runs (160 atoms): 94 to 675 s each on 16 vCPUs (AMD EPYC, Intel Xeon).", "HSE06 single point, 4 runs (160 atoms): 408 to 799 s each on 16 vCPUs (AMD EPYC, Intel Xeon)."]}